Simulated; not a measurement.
{"formula": "Sr2Bi2O5", "space_group": "Pnma", "property": "relaxed structure and ground state", "method": {"name": "LAK", "program": "VASP 6.6.1", "in_general": "The crystal is relaxed with density functional theory in VASP, a plane-wave PAW code, using LAK, a meta-GGA functional, with spin. DFT starts from a learned potential's guess (PET-MAD or PET-OMat) where that lies near the starting structure, and from the starting structure too where the guess goes far. A few collinear magnetic orders are tried wherever a moment survives, and the relaxation keeps the starting symmetry unless such an order lowers it. All this is at 0 K, for perfectly ordered crystals, without zero-point energy, spin–orbit coupling, a Hubbard U or long-range dispersion forces. VASP gives the energies, forces and stresses, and our own optimiser moves the atoms and the cell, with the stress corrected for the finite cutoff.", "caveats": ["Spin–orbit coupling, which is left out, may narrow this gap. In our tests on 266 insulators with bismuth, pooled over methods from PBE and r²SCAN to hybrids and G₀W₀, it took 0.45 eV off the gap in the median, and up to 1.7.", "It has also been described in Cmcm. This is the ordered structure in its subgroup Pnma."]}, "values": {"volume_Å3_per_atom": 19.61, "density_g_per_cm3": 6.33, "formation_energy_eV_per_atom": -2.124, "band_gap_eV": 2.67, "least_direct_gap_eV": 2.7, "magnetic_order": "none"}, "structure": {"cell": {"a": 14.622, "b": 6.247, "c": 7.729}, "sites": [["Sr", "4c", 0.052, 0.25, 0.1229], ["Sr", "4c", 0.0667, 0.25, 0.6268], ["Bi", "4c", 0.3094, 0.25, 0.369], ["Bi", "4c", 0.3178, 0.25, 0.8831], ["O", "4c", 0.2576, 0.25, 0.6282], ["O", "8d", 0.0856, 0.5101, 0.3666], ["O", "8d", 0.0931, 0.5108, 0.8825]], "relaxed_in": "LAK", "starting_structure": "a calculated one from the Materials Project", "before_relaxation": {"space_group": "Pnma", "cell": {"a": 14.326, "b": 6.208, "c": 7.675}, "sites": [["Sr", "4c", 0.0527, 0.25, 0.123], ["Sr", "4c", 0.0654, 0.25, 0.6266], ["Bi", "4c", 0.3068, 0.25, 0.3675], ["Bi", "4c", 0.314, 0.25, 0.884], ["O", "4c", 0.2551, 0.25, 0.6278], ["O", "8d", 0.0874, 0.5091, 0.3671], ["O", "8d", 0.0938, 0.5101, 0.882]]}}, "notes_on_the_results": {"notes": ["Relaxed Sr₂Bi₂O₅: space group Pnma, 36 atoms in the primitive cell, 19.61 Å³ per atom, 6.33 g/cm³", "Neighbours: Sr1 has 6 O (4 at 2.54 and 2 at 2.60 Å) [distorted SrO₆ trigonal prism]. Sr2 has 7 O at 2.59 to 2.79 Å. Bi1 and Bi2 have 3 O at 2.06 to 2.16 Å [BiO₃ trigonal pyramid]. O1 has 2 Bi at 2.14 and 2.16 Å (135° apart) and 1 Sr at 2.79 Å. O2 and O3 have 1 Bi at 2.06 to 2.07 Å and 3 Sr at 2.54 to 2.68 Å. The shortest Sr–Bi distance is 3.55 Å, Bi–Bi 3.64 Å and Sr–Sr 3.84 Å.", "Formation energy: −2.124 eV per atom, from fcc Sr (space group Fm-3m), rhombohedral Bi (space group R-3m) and O₂ molecules.", "Magnetism: no moments survive from a start with parallel spins.", "Band gap (LAK): 2.67 eV, indirect, from Γ to a point near k = (0, 0.27, 0). At their nearest, the two edges' k-points lie 0.27 Å⁻¹ apart. The least direct gap is 2.70 eV, at a point near k = (0, 0.16, 0). Spin–orbit coupling, which is left out, may narrow this gap. In our tests on 266 insulators with bismuth, pooled over methods from PBE and r²SCAN to hybrids and G₀W₀, it took 0.45 eV off the gap in the median, and up to 1.7. Here k is in the reciprocal axes of the conventional cell."]}, "run_times": {"this_calculation": ["The learned potential PET-MAD, first guess at the structure, which DFT may not use (36 atoms): 17 s on 4 vCPUs (Intel Xeon).", "VASP, LAK single point (36 atoms, 8 k-points, spin-polarised, light settings): 31 min on 4 vCPUs (Intel Xeon).", "VASP, LAK single point (36 atoms, 36 k-points): 12 min on 16 vCPUs (Intel Xeon).", "The learned potential PET-OMat, finite-difference Hessian to precondition DFT's relaxation (36 atoms): 13 s on 4 vCPUs (AMD EPYC).", "VASP, LAK relaxation (36 atoms, 8 k-points, 5 steps): 25 min on 16 vCPUs (AMD EPYC).", "VASP, LAK single point with band energies (36 atoms, 18 k-points, bands at 56 k-points): 34 min on 16 vCPUs (Intel Xeon).", "Together these used 21 vCPU-hours."]}}